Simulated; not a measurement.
{"material": "amorphous Zr₀.₇Zn₀.₃O₁.₇ on 4H-SiC", "family": "amorphous insulators on GaN and silicon carbide", "design": {"channel": "4H-SiC", "host": "Zr", "guest": "Zn", "share": 0.3, "nitrogen": 0}, "what": "one cell of amorphous Zr₀.₇Zn₀.₃O₁.₇", "formula": "Zn12Zr28O68", "method": "Quenched from the melt with the learned potential PET-MAD, which also gave the vibrations, and relaxed with its cell in r²SCAN (our DFT code). The gap with vibrations is from one snapshot, so its difference from the gap at rest is noisy. A gap is at Γ. It passes over one filled level for every 20 anions, and up to as many empty ones that are spread over fewer than ten atoms. The optical permittivity is from r²SCAN in VASP.", "check_against_measurements": {"summary": "Barriers for holes were compared with 18 photoemission values from three groups, mostly of simple oxides on GaN. A change of insulator within one group's values was 0.63 eV off, against 1.03 eV for predicting no change, but among the metal oxides alone it was hardly better than predicting no change. Barriers for electrons failed the same check (1.6 eV off, no better than no change), and oxynitrides, the interface's own dipole and the other properties are unchecked.", "properties": {"barrier for holes": {"bar": "missed, with an error in a change of 0.63 eV, where 0.5 was allowed and predicting no change gives 1.03", "least_change_taken_as_resolved": "0.65 eV"}}, "failed": {"barrier for electrons": "an error in a change of 1.63 eV, against a bar of 0.50 and 1.60 for predicting no change"}}, "known_limit": "Against 12 measured cases on GaN and SiC, ten of this method's conduction edges were within about 0.8 eV, as often high as low. MgO's was about 3 eV too low, and that of an oxide of Al and Ti 1.5 eV too high. So a change in the barrier for electrons between insulators was no better than predicting none.", "caveats": ["By our own rule, a cell is partly crystallised if its cations' strongest Bragg peak is over half a perfect crystal's. Glassy ones have 0.15 to 0.4 of it, and some lie between.", "The hybrid's gaps of these glasses can miss those of real films by about 2 eV either way. Silica's is 9.9 eV against a measured 8.9 (Afanas'ev and Stesmans, 2000), and MgO's barriers on GaN are 2.3 eV for holes and 0.1 for electrons, against a measured 1.2 and 2.8 (Supardan and colleagues, 2019)."], "quench_ps": 15.0, "partly_crystallised": false, "density_g_cm3": 5.031, "optical_permittivity_zz": 4.106, "gap_ev": {"r2scan": 4.155, "hse06": 5.311, "dielectric_dependent_pbe0": 6.003, "dielectric_dependent_pbe0_with_vibrations": 5.752}, "cations": {"Zn": {"anions_around": 4.25, "median_bond_angstrom": 1.992}, "Zr": {"anions_around": 6.464, "median_bond_angstrom": 2.121}}, "largest_force_left_ev_angstrom": 0.045, "structure_from_learned_potential": {"lattice_angstrom": [[11.372, 0.0, 0.0], [0.0, 11.372, 0.0], [0.0, 0.0, 11.372]], "sites_fractional": [["Zn", 0.884, 0.8975, 0.4219], ["O", 0.9058, 0.039, 0.7737], ["O", 0.9881, 0.1941, 0.6085], ["Zn", 0.9308, 0.3979, 0.9334], ["Zr", 0.0161, 0.9376, 0.9019], ["O", 0.9311, 0.5113, 0.0549], ["O", 0.5326, 0.0453, 0.4361], ["Zr", 0.317, 0.6265, 0.4942], ["O", 0.7571, 0.8867, 0.3177], ["O", 0.4874, 0.0505, 0.1623], ["O", 0.5626, 0.9275, 0.6399], ["O", 0.3222, 0.9847, 0.3545], ["O", 0.6972, 0.4337, 0.6353], ["O", 0.5175, 0.2417, 0.5977], ["Zr", 0.0627, 0.6687, 0.3488], ["Zn", 0.6943, 0.7183, 0.3003], ["Zr", 0.7878, 0.4538, 0.4293], ["O", 0.6167, 0.3708, 0.3881], ["Zn", 0.5341, 0.5172, 0.405], ["Zr", 0.5654, 0.1015, 0.7124], ["O", 0.4264, 0.3356, 0.0377], ["Zn", 0.4737, 0.796, 0.708], ["Zr", 0.8291, 0.1326, 0.9065], ["Zr", 0.3007, 0.0602, 0.8512], ["O", 0.5483, 0.429, 0.8237], ["O", 0.1447, 0.398, 0.6684], ["O", 0.714, 0.1295, 0.6004], ["Zr", 0.6858, 0.578, 0.7579], ["O", 0.5316, 0.6567, 0.7732], ["O", 0.9142, 0.2869, 0.8062], ["O", 0.765, 0.7255, 0.7125], ["O", 0.8057, 0.4279, 0.2358], ["Zr", 0.0168, 0.0085, 0.628], ["Zr", 0.2941, 0.7876, 0.9601], ["O", 0.8721, 0.9031, 0.5867], ["Zr", 0.0444, 0.5178, 0.5701], ["O", 0.7997, 0.2678, 0.4594], ["O", 0.4187, 0.6706, 0.0149], ["O", 0.2094, 0.7597, 0.3873], ["Zr", 0.393, 0.9615, 0.5243], ["Zn", 0.9307, 0.7342, 0.6734], ["O", 0.9605, 0.5046, 0.3713], ["Zn", 0.9482, 0.1878, 0.4243], ["Zr", 0.5811, 0.0041, 0.9917], ["Zr", 0.5673, 0.2999, 0.945], ["Zr", 0.5999, 0.9745, 0.2808], ["O", 0.6787, 0.1548, 0.0289], ["Zr", 0.1628, 0.5388, 0.8072], ["O", 0.6974, 0.2301, 0.8037], ["O", 0.27, 0.1408, 0.0342], ["Zr", 0.2594, 0.3242, 0.9911], ["Zr", 0.809, 0.2786, 0.6557], ["Zn", 0.2013, 0.8056, 0.6742], ["O", 0.2607, 0.2368, 0.8329], ["Zr", 0.7636, 0.2556, 0.1744], ["O", 0.0461, 0.8497, 0.743], ["O", 0.1895, 0.9394, 0.553], ["O", 0.5264, 0.8125, 0.2959], ["O", 0.9894, 0.8159, 0.0358], ["O", 0.1512, 0.0386, 0.2172], ["O", 0.4856, 0.1425, 0.8774], ["O", 0.1895, 0.9407, 0.9576], ["O", 0.3083, 0.8253, 0.1448], ["O", 0.5952, 0.6122, 0.1722], ["O", 0.4405, 0.5153, 0.5528], ["O", 0.6705, 0.3753, 0.0718], ["O", 0.3053, 0.4748, 0.8906], ["O", 0.3249, 0.8373, 0.7903], ["O", 0.389, 0.7879, 0.5499], ["O", 0.6682, 0.9089, 0.1113], ["Zr", 0.6258, 0.2054, 0.4548], ["O", 0.172, 0.5387, 0.4415], ["O", 0.002, 0.8334, 0.3011], ["Zr", 0.0941, 0.2546, 0.758], ["Zr", 0.9986, 0.431, 0.2059], ["O", 0.9046, 0.0511, 0.1844], ["O", 0.691, 0.6, 0.4202], ["O", 0.6832, 0.1426, 0.2875], ["O", 0.1395, 0.07, 0.7552], ["O", 0.0994, 0.3867, 0.8958], ["O", 0.3975, 0.5921, 0.3283], ["O", 0.8471, 0.9668, 0.9768], ["O", 0.4114, 0.9473, 0.9721], ["O", 0.9889, 0.684, 0.5156], ["O", 0.1282, 0.3245, 0.1279], ["O", 0.998, 0.5786, 0.7395], ["Zn", 0.4505, 0.5573, 0.8917], ["Zr", 0.0406, 0.1527, 0.1324], ["O", 0.8171, 0.6985, 0.172], ["O", 0.1608, 0.672, 0.9302], ["O", 0.2169, 0.6326, 0.6555], ["O", 0.0096, 0.0312, 0.4392], ["Zr", 0.7425, 0.5505, 0.0963], ["O", 0.0226, 0.1149, 0.9583], ["Zr", 0.8542, 0.884, 0.1404], ["Zn", 0.0355, 0.6572, 0.0511], ["Zr", 0.3174, 0.0064, 0.143], ["Zn", 0.7307, 0.8957, 0.688], ["O", 0.097, 0.5843, 0.1951], ["O", 0.8872, 0.2602, 0.0469], ["O", 0.9014, 0.4209, 0.5738], ["O", 0.9577, 0.2587, 0.2699], ["Zn", 0.5155, 0.4015, 0.6511], ["O", 0.3829, 0.0551, 0.6809], ["O", 0.6651, 0.9934, 0.8343], ["Zr", 0.4403, 0.6964, 0.1965], ["Zr", 0.1513, 0.9319, 0.3703], ["O", 0.7398, 0.5607, 0.921]]}, "structure_after_r2scan": {"lattice_angstrom": [[11.547, 0.161, 0.211], [0.161, 11.296, 0.021], [0.211, 0.021, 11.208]], "sites_fractional": [["Zn", 0.884, 0.9072, 0.4203], ["O", 0.9119, 0.0651, 0.7798], ["O", 0.9902, 0.1976, 0.6114], ["Zn", 0.923, 0.4686, 0.8763], ["Zr", 0.0191, 0.9555, 0.9045], ["O", 0.9333, 0.517, 0.0442], ["O", 0.5301, 0.0484, 0.4373], ["Zr", 0.315, 0.6216, 0.4911], ["O", 0.7564, 0.8841, 0.322], ["O", 0.4879, 0.0512, 0.1635], ["O", 0.5604, 0.9184, 0.6314], ["O", 0.3237, 0.9799, 0.355], ["O", 0.6919, 0.4263, 0.6217], ["O", 0.5175, 0.2385, 0.5976], ["Zr", 0.0669, 0.6623, 0.3519], ["Zn", 0.6932, 0.7182, 0.3008], ["Zr", 0.7925, 0.4526, 0.4299], ["O", 0.6268, 0.3586, 0.3579], ["Zn", 0.5372, 0.5047, 0.3966], ["Zr", 0.5638, 0.0916, 0.7089], ["O", 0.4217, 0.3354, 0.0374], ["Zn", 0.4683, 0.7928, 0.7064], ["Zr", 0.8343, 0.1602, 0.925], ["Zr", 0.2999, 0.055, 0.8523], ["O", 0.5509, 0.4295, 0.8191], ["O", 0.139, 0.3906, 0.6719], ["O", 0.714, 0.1226, 0.5993], ["Zr", 0.6817, 0.5711, 0.7451], ["O", 0.5327, 0.6563, 0.7744], ["O", 0.907, 0.306, 0.8132], ["O", 0.7645, 0.7142, 0.6978], ["O", 0.8074, 0.4371, 0.2302], ["Zr", 0.0144, 0.0077, 0.6315], ["Zr", 0.2889, 0.787, 0.9658], ["O", 0.8726, 0.9064, 0.5925], ["Zr", 0.0443, 0.5076, 0.572], ["O", 0.8014, 0.2667, 0.4597], ["O", 0.4116, 0.6653, 0.0168], ["O", 0.2135, 0.7514, 0.3855], ["Zr", 0.3933, 0.9566, 0.5214], ["Zn", 0.9312, 0.7344, 0.6811], ["O", 0.9589, 0.5059, 0.3718], ["Zn", 0.9627, 0.1964, 0.4355], ["Zr", 0.5787, 0.0055, 0.9889], ["Zr", 0.5627, 0.3, 0.9427], ["Zr", 0.5996, 0.9728, 0.2797], ["O", 0.6687, 0.1645, 0.0314], ["Zr", 0.1705, 0.5321, 0.8069], ["O", 0.7007, 0.2282, 0.8057], ["O", 0.2806, 0.1387, 0.0315], ["Zr", 0.2574, 0.3195, 0.9896], ["Zr", 0.8106, 0.2711, 0.6582], ["Zn", 0.1981, 0.805, 0.68], ["O", 0.2545, 0.2311, 0.8297], ["Zr", 0.7259, 0.2778, 0.1832], ["O", 0.039, 0.8513, 0.75], ["O", 0.1874, 0.9355, 0.5546], ["O", 0.5261, 0.8129, 0.3001], ["O", 0.986, 0.8205, 0.0285], ["O", 0.1573, 0.0428, 0.2235], ["O", 0.4869, 0.1418, 0.8745], ["O", 0.187, 0.9435, 0.967], ["O", 0.308, 0.8256, 0.1504], ["O", 0.602, 0.6259, 0.1585], ["O", 0.4398, 0.508, 0.5468], ["O", 0.6549, 0.3927, 0.0667], ["O", 0.3113, 0.4662, 0.8785], ["O", 0.3197, 0.8401, 0.7925], ["O", 0.3864, 0.7813, 0.5496], ["O", 0.6723, 0.9138, 0.1088], ["Zr", 0.6301, 0.2004, 0.4556], ["O", 0.1739, 0.5296, 0.4426], ["O", 0.0078, 0.8278, 0.3104], ["Zr", 0.0849, 0.2483, 0.7743], ["Zr", 0.998, 0.4308, 0.1963], ["O", 0.9224, 0.0336, 0.2011], ["O", 0.685, 0.5926, 0.4169], ["O", 0.6852, 0.1353, 0.2865], ["O", 0.1374, 0.0609, 0.7624], ["O", 0.0997, 0.3902, 0.8991], ["O", 0.4037, 0.5851, 0.3232], ["O", 0.8521, 0.9905, 0.9838], ["O", 0.4137, 0.9419, 0.9737], ["O", 0.997, 0.6783, 0.5261], ["O", 0.1297, 0.3238, 0.1232], ["O", 0.9951, 0.5734, 0.7528], ["Zn", 0.4487, 0.5541, 0.8931], ["Zr", 0.0353, 0.1532, 0.1481], ["O", 0.8171, 0.7012, 0.1659], ["O", 0.1661, 0.6689, 0.9298], ["O", 0.2148, 0.6309, 0.6549], ["O", 0.0117, 0.0298, 0.4437], ["Zr", 0.75, 0.5547, 0.0869], ["O", 0.0271, 0.1387, 0.961], ["Zr", 0.8533, 0.8862, 0.1402], ["Zn", 0.0335, 0.6604, 0.0482], ["Zr", 0.3214, 0.0073, 0.1477], ["Zn", 0.7236, 0.8836, 0.6801], ["O", 0.0943, 0.5818, 0.1912], ["O", 0.8732, 0.2546, 0.0839], ["O", 0.8976, 0.422, 0.5797], ["O", 0.9879, 0.2672, 0.2873], ["Zn", 0.5108, 0.398, 0.6509], ["O", 0.3841, 0.0515, 0.6798], ["O", 0.6554, 0.9755, 0.8286], ["Zr", 0.4438, 0.6977, 0.196], ["Zr", 0.1531, 0.927, 0.3716], ["O", 0.7565, 0.5481, 0.9014]]}, "run_times": ["r²SCAN and HSE06 on the channel's crystal in our DFT code (8 atoms): 8 s on 16 vCPUs (Intel Xeon).", "melt, quench and vibrations of the glass with PET-MAD, 6 runs (108 atoms): 2,171 to 2,923 s each on 4 vCPUs (AMD EPYC).", "r²SCAN relaxation of the glass in our DFT code, 6 runs (108 atoms): 255 to 839 s each on 16 vCPUs (Intel Xeon).", "levels of the glass in our DFT code, once with HSE06 and twice with dielectric-dependent PBE0, 6 runs (108 atoms): 360 to 700 s each on 16 vCPUs (Intel Xeon).", "melt and quench of the insulator on the channel with PET-MAD, 10 runs (280 atoms): 532 to 2,054 s each on 16 vCPUs (AMD EPYC, Intel Xeon).", "r²SCAN relaxation of the stack in our DFT code, 10 runs (376 atoms): 250 to 514 s each on 16 vCPUs (Intel Xeon)."]}